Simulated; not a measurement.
{"formula": "YNbRh2Sb2", "space_group": "Pmn2_1", "property": "infrared spectrum", "method": {"name": "r²SCAN, from the harmonic vibrations at Γ and the Born charges", "program": "dft", "known_error": "In our tests of r²SCAN on 200 measured infrared and Raman lines of 41 crystals, half of the frequencies were within 1.6% and nine in ten within 7%, soft ones worst, but no intensity was compared with a measurement."}, "notes": ["By symmetry, the optical modes are 6A2, seen in Raman spectra alone; and 11A1 + 5B1 + 11B2, seen in both Raman and infrared spectra.", "Only a few kinds of bond are examined in naming a mode's motion, so it may also stretch others.", "The lines are at their harmonic, transverse frequencies. Stability away from Γ wasn't calculated. Intensities are areas, averaged over directions and for a mole of the formula as it's written. A relative one has the largest as 100, and is null where symmetry forbids the line. Brackets give the direction of the field that is absorbed. Only the main shares of the kinetic energy are given.", "The values leave out spin–orbit coupling."], "caution": "Some of these results are doubtful; see the notes after them.", "structure": {"cell": {"a": 4.476, "b": 8.972, "c": 6.337}, "sites": [["Y", "2a", 0, 0.1236, 0], ["Nb", "2a", 0, 0.6208, 0.0142], ["Rh", "2a", 0, 0.3905, 0.2737], ["Rh", "2a", 0, 0.849, 0.2341], ["Sb", "2a", 0, 0.13, 0.4957], ["Sb", "2a", 0, 0.624, 0.523]], "relaxed_in": "r²SCAN", "starting_structure": "a calculated one from the Open Quantum Materials Database"}, "values": {"infrared_active_lines": 27, "strongest_line_cm-1": 210, "its_intensity_km_per_mol": 350, "total_intensity_km_per_mol": 1880, "highest_polar_longitudinal_frequency_cm-1": 264, "lines": [{"frequency_cm-1": 78, "symmetry": "B2 (∥ b)", "relative_intensity": 5, "raman_active": true, "kinetic_energy": "Sb 45%, Rh 26%, Y 25%"}, {"frequency_cm-1": 90, "symmetry": "A2", "relative_intensity": null, "raman_active": true, "kinetic_energy": "Rh 46%, Sb 41%"}, {"frequency_cm-1": 95, "symmetry": "A1 (∥ c)", "relative_intensity": 0, "raman_active": true, "kinetic_energy": "Sb 54%, Rh 20%, Y 17%"}, {"frequency_cm-1": 96, "symmetry": "B1 (∥ a)", "relative_intensity": 0, "raman_active": true, "kinetic_energy": "Rh 47%, Sb 35%"}, {"frequency_cm-1": 106, "symmetry": "A1 (∥ c)", "relative_intensity": 0, "raman_active": true, "kinetic_energy": "Sb 65%, Y 16%"}, {"frequency_cm-1": 114, "symmetry": "A2", "relative_intensity": null, "raman_active": true, "kinetic_energy": "Sb 56%, Rh 27%, Nb 17%"}, {"frequency_cm-1": 114, "symmetry": "B2 (∥ b)", "relative_intensity": 1, "raman_active": true, "kinetic_energy": "Sb 64%, Nb 17%"}, {"frequency_cm-1": 127, "symmetry": "A1 (∥ c)", "relative_intensity": 2, "raman_active": true, "kinetic_energy": "Rh 80%"}, {"frequency_cm-1": 136, "symmetry": "B2 (∥ b)", "relative_intensity": 1, "raman_active": true, "kinetic_energy": "Sb 74%, Rh 17%"}, {"frequency_cm-1": 145, "symmetry": "A1 (∥ c)", "relative_intensity": 0, "raman_active": true, "kinetic_energy": "Sb 70%, Rh 20%"}, {"frequency_cm-1": 146, "symmetry": "A2", "relative_intensity": null, "raman_active": true, "kinetic_energy": "Y 47%, Rh 43%"}, {"frequency_cm-1": 146, "symmetry": "B2 (∥ b)", "relative_intensity": 10, "raman_active": true, "kinetic_energy": "Rh 57%, Sb 36%"}, {"frequency_cm-1": 152, "symmetry": "B1 (∥ a)", "relative_intensity": 0, "raman_active": true, "kinetic_energy": "Sb 48%, Nb 35%"}, {"frequency_cm-1": 160, "symmetry": "A2", "relative_intensity": null, "raman_active": true, "kinetic_energy": "Nb 40%, Sb 39%, Rh 16%"}, {"frequency_cm-1": 162, "symmetry": "A1 (∥ c)", "relative_intensity": 14, "raman_active": true, "kinetic_energy": "Rh 44%, Y 33%"}, {"frequency_cm-1": 174, "symmetry": "B2 (∥ b)", "relative_intensity": 24, "raman_active": true, "kinetic_energy": "Y 34%, Rh 32%, Nb 22%"}, {"frequency_cm-1": 175, "symmetry": "A1 (∥ c)", "relative_intensity": 0, "raman_active": true, "kinetic_energy": "Rh 52%, Sb 33%", "motion": "stretches Rh–Sb"}, {"frequency_cm-1": 182, "symmetry": "B1 (∥ a)", "relative_intensity": 1, "raman_active": true, "kinetic_energy": "Sb 52%, Y 32%"}, {"frequency_cm-1": 184, "symmetry": "A1 (∥ c)", "relative_intensity": 2, "raman_active": true, "kinetic_energy": "Sb 38%, Y 28%, Nb 24%"}, {"frequency_cm-1": 185, "symmetry": "B2 (∥ b)", "relative_intensity": 15, "raman_active": true, "kinetic_energy": "Rh 64%, Sb 30%", "motion": "stretches Rh–Sb"}, {"frequency_cm-1": 190, "symmetry": "B2 (∥ b)", "relative_intensity": 25, "raman_active": true, "kinetic_energy": "Y 53%, Rh 26%"}, {"frequency_cm-1": 195, "symmetry": "B1 (∥ a)", "relative_intensity": 81, "raman_active": true, "kinetic_energy": "Rh 52%, Nb 28%, Sb 16%", "motion": "stretches Rh–Sb"}, {"frequency_cm-1": 200, "symmetry": "B2 (∥ b)", "relative_intensity": 5, "raman_active": true, "kinetic_energy": "Rh 61%, Sb 20%, Nb 17%", "motion": "stretches Rh–Sb"}, {"frequency_cm-1": 201, "symmetry": "A2", "relative_intensity": null, "raman_active": true, "kinetic_energy": "Nb 39%, Rh 33%, Sb 27%", "motion": "stretches Rh–Sb"}, {"frequency_cm-1": 204, "symmetry": "A1 (∥ c)", "relative_intensity": 28, "raman_active": true, "kinetic_energy": "Y 65%, Sb 19%"}, {"frequency_cm-1": 207, "symmetry": "A1 (∥ c)", "relative_intensity": 85, "raman_active": true, "kinetic_energy": "Rh 37%, Nb 34%, Sb 21%", "motion": "stretches Rh–Sb"}, {"frequency_cm-1": 210, "symmetry": "B1 (∥ a)", "relative_intensity": 100, "raman_active": true, "kinetic_energy": "Rh 59%, Y 27%", "motion": "stretches Rh–Sb"}, {"frequency_cm-1": 214, "symmetry": "B2 (∥ b)", "relative_intensity": 15, "raman_active": true, "kinetic_energy": "Y 44%, Sb 29%"}, {"frequency_cm-1": 214, "symmetry": "A2", "relative_intensity": null, "raman_active": true, "kinetic_energy": "Y 36%, Rh 36%, Sb 26%", "motion": "stretches Rh–Sb"}, {"frequency_cm-1": 221, "symmetry": "A1 (∥ c)", "relative_intensity": 44, "raman_active": true, "kinetic_energy": "Rh 55%, Sb 28%", "motion": "stretches Rh–Sb"}, {"frequency_cm-1": 226, "symmetry": "B2 (∥ b)", "relative_intensity": 1, "raman_active": true, "kinetic_energy": "Nb 43%, Sb 32%, Rh 17%"}, {"frequency_cm-1": 243, "symmetry": "A1 (∥ c)", "relative_intensity": 6, "raman_active": true, "kinetic_energy": "Nb 65%, Rh 23%"}, {"frequency_cm-1": 249, "symmetry": "B2 (∥ b)", "relative_intensity": 70, "raman_active": true, "kinetic_energy": "Nb 43%, Rh 42%"}]}, "ground_state": {"method": "r²SCAN", "program": "dft", "energy_above_hull_meV_per_atom": 0, "magnetic_order": "none"}, "notes_on_the_results": {"notes": ["The second strongest line, at 207 cm⁻¹, is 85% as strong as the strongest, so a small error could make them change places.", "The Born charges, as means over directions and each element's atoms, are 2.64 for Y, 3.37 for Nb, −4.50 for Rh and 1.50 for Sb. A line's dipole needn't follow from the mean Born charges, since their principal values run from −5.41 to −3.76 for Rh and from 0.90 to 2.11 for Sb.", "The remaining notes are on the crystal's structure and ground state.", "Without spin–orbit coupling, a narrow gap in r²SCAN of a compound of Sb, Te, Hg or Tl can be too wide as well as too narrow."]}, "run_times": {"this_property": ["r²SCAN DFPT Γ-point phonons, permittivity and Born charges with their ground state (12 atoms, 96 k-points, further k-points of its own for the field's response): 4.3 min on 16 vCPUs (Intel Xeon)."]}}